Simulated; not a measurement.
{"formula": "Li4Ba3P4", "space_group": "Immm", "property": "refractive index and optical absorption", "method": {"name": "r²SCAN by independent particles, moved to HSE06's gap, without excitons, local fields, phonons or spin–orbit coupling", "program": "dft", "known_error": "In our tests on 54 crystals with direct gaps over 1.2 eV, it missed the refractive index measured below the gap by 3% on average, while Abbe numbers were about a quarter too high, and absorption near the edge was often only half the measured."}, "notes": ["Local fields, which are strong in a molecule or a molecular ion, would lower the index most along its bonds, and can halve the birefringence.", "Coordinates of k are in the reciprocal axes of the conventional cell."], "caution": "Some of these results are doubtful; see the notes after them.", "values": {"refractive_index_at_long_wavelengths": 2.77, "electronic_permittivity": 7.66, "refractive_index_at_589_nm": 3.1, "refractive_index_at_589_nm_by_polarisation": {"along a": 3.02, "along b": 3.22, "along c": 3.05}, "birefringence_at_long_wavelengths": 0.062, "birefringence_at_589_nm": 0.207, "abbe_number": null, "onset_of_direct_absorption_at_1_per_μm_eV": 1.73, "onset_above_band_gap_eV": 0.75, "onset_of_direct_absorption_at_10_per_μm_eV": 2.8, "direct_absorption_at_589_nm_per_μm": 6.7, "efficiency_of_an_ideal_solar_cell_0.5_μm_thick_by_direct_absorption_percent": 18.1}, "structure": {"cell": {"a": 4.597, "b": 6.99, "c": 15.492}, "sites": [["Li", "8l", 0, 0.3048, 0.3198], ["Ba", "2a", 0, 0, 0], ["Ba", "4j", 0.5, 0, 0.3693], ["P", "4h", 0, 0.161, 0.5], ["P", "4i", 0, 0, 0.2123]], "relaxed_in": "r²SCAN", "starting_structure": "a calculated one from the Alexandria database"}, "ground_state": {"method": "r²SCAN", "program": "dft", "energy_above_hull_meV_per_atom": 0, "magnetic_order": "none"}, "notes_on_the_results": {"notes": ["Every transition is moved up by 0.40 eV, which makes the least direct gap 0.98 eV, as in HSE06. That is also its band gap.", "The transition across r²SCAN's least direct gap, at a point near k = (0, 0.48, 0.04), is weak: its Kane energy 2|p|²/m is 0.01 eV, as a mean over polarisations (0.03 along a, 0.00 along b and 0.00 along c). The first transition at that point whose mean Kane energy is 1 eV or more lies 1.89 eV higher.", "Direct absorption that is under 1 per μm, but can still matter in a thick piece, begins at the least direct gap of 0.98 eV.", "Some polarisation reaches 1 per μm at 1.67 eV, and at 1.97 eV all of them do, a spread of 0.29 eV. By axis, it is first reached at 1.67 eV along a, 1.97 eV along b and 1.76 eV along c.", "Up to 8 eV, the mean ε₂, smoothed by 0.1 eV, has a peak of 14 at 4.3 eV.", "Light of 589 nm lies above the direct gap, so the index there is the real part of a complex one, which we haven't tested and which can change fast with the wavelength. The mean index rises by 0.0459 from 656 to 486 nm, for an Abbe number of 45.7, which doesn't count, since the crystal absorbs at or near those wavelengths.", "Sunlight (AM1.5G) offers 49.5 mA/cm² above the band gap of 0.98 eV, of which a film 500 nm thick on a mirror, with no reflection at its front, absorbs 29.1. With only the radiative loss of a perfect absorber with that gap, a film's efficiency would be 18.1%.", "The onsets share the error of HSE06's gap. In our tests on 27 semiconductors to which it gave under 1 eV, HSE06 missed the measured gap by 0.2 eV on average.", "The remaining notes are on the crystal's structure and ground state.", "At its size, the gap in r²SCAN is typically 20 to 40% too narrow, by our tests, and can be under half the real one."]}, "run_times": {"this_property": ["HSE06 single point with band energies (11 atoms, 72 k-points, bands at 3 k-points): 23 s on 16 vCPUs (Intel Xeon).", "r²SCAN single point with independent-particle optics (11 atoms, 135 k-points, 93 bands, k·p interpolation between the k-points): 79 s on 4 vCPUs (Intel Xeon).", "r²SCAN single point with independent-particle optics (11 atoms, 135 k-points, 1 k-point for the optics, 32 empty bands): 37 s on 4 vCPUs (Intel Xeon).", "Together these used 14 vCPU-minutes."]}}